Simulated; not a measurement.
{"formula": "Y4As3P", "space_group": "Cmmm", "property": "Bader charges", "method": {"name": "r²SCAN, with Bader's analysis of the density", "program": "our DFT code", "known_error": "In our tests on over 100 crystals, our DFT code's and VASP's mean charges of an element differed by 0.01 e in the median, and by about 0.3 e at most, in perchlorates, where our DFT code's match a calculation with all the electrons."}, "notes": ["A Bader charge is not an oxidation state: in a salt it's usually smaller, and in an alloy it also counts how the atoms share the space.", "Our own script averages the atoms' charges, and gives any maximum of the density on a bond between two like atoms of a non-metal or metalloid to those atoms.", "Electrons between the atoms, as in an electride, count as an atom's unless the density has a maximum there."], "structure": {"cell": {"a": 8.189, "b": 11.579, "c": 4.093}, "sites": [["Y", "4g", 0.2461, 0, 0], ["Y", "4j", 0, 0.248, 0.5], ["As", "2c", 0.5, 0, 0.5], ["As", "4e", 0.25, 0.25, 0], ["P", "2d", 0, 0, 0.5]], "relaxed_in": "r²SCAN", "starting_structure": "a calculated one from the Alexandria database"}, "values": {"mean_charges_e": {"Y": 1.84, "As": -1.82, "P": -1.89}, "mean_basin_volumes_Å3": {"Y": 15.4, "As": 33.4, "P": 32.1}}, "ground_state": {"method": "r²SCAN", "program": "our DFT code", "energy_above_hull_meV_per_atom": 4, "magnetic_order": "none"}, "run_times": {"this_property": ["Our DFT code, r²SCAN single point with Bader charges (8 atoms, 432 k-points): 27 s on 4 vCPUs (AMD EPYC)."]}}